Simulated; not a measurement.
{"formula": "LaPt2In", "space_group": "Amm2", "property": "Bader charges", "method": {"name": "r²SCAN, with Bader's analysis of the density", "program": "our DFT code", "known_error": "In our tests on over 100 crystals, our DFT code's and VASP's mean charges of an element differed by 0.01 e in the median, and by about 0.3 e at most, in perchlorates, where our DFT code's match a calculation with all the electrons."}, "notes": ["Sites are numbered by element in the order of the structure's list, and are given only where an element's atoms differ by 0.05 e or more.", "A Bader charge is not an oxidation state: in a salt it's usually smaller, and in an alloy it also counts how the atoms share the space.", "Our own script averages the atoms' charges, and gives any maximum of the density on a bond between two like atoms of a non-metal or metalloid to those atoms.", "Electrons between the atoms, as in an electride, count as an atom's unless the density has a maximum there.", "The values leave out spin–orbit coupling."], "caution": "The crystal's structure or ground state is in some doubt; see the notes after the results.", "structure": {"cell": {"a": 4.306, "b": 3.955, "c": 10.378}, "sites": [["La", "2a", 0, 0, 0], ["Pt", "2a", 0, 0, 0.2699], ["Pt", "2b", 0.5, 0, 0.4396], ["In", "2b", 0.5, 0, 0.7114]], "relaxed_in": "r²SCAN", "starting_structure": "a calculated one from the Alexandria database"}, "values": {"mean_charges_e": {"La": 1.6, "Pt": -1.1, "In": 0.6}, "charges_of_unlike_sites_e": {"Pt1": -1.06, "Pt2": -1.14}, "mean_basin_volumes_Å3": {"La": 19.8, "Pt": 24.4, "In": 19.9}}, "ground_state": {"method": "r²SCAN", "program": "our DFT code", "energy_above_hull_meV_per_atom": 29, "magnetic_order": "none"}, "notes_on_the_results": {"notes": ["The remaining notes are on the crystal's structure and ground state.", "Another structure of this formula, one built by analogy with a form of LiLaPt₂, in space group Pnma, lies 29 meV per atom below the crystal."]}, "run_times": {"this_property": ["Our DFT code, r²SCAN single point with Bader charges (4 atoms, 2,352 k-points): 70 s on 4 vCPUs (Intel Xeon)."]}}